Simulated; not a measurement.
{"film": "amorphous In–Zn oxide (In:Zn = 1:5)", "defect": "one added H", "method": "Plane-wave PAW DFT in VASP 6.6.1, with the potentials In_d, Ga_d_GW, Zn, O and H, at 450 eV, in a periodic amorphous cell of about 72 metal atoms, made self-consistent at the one k-point (¼, ¼, ¼). Each run begins with a rough one in PBEsol, which in a charged cell gives a BRMIX warning, as it starts from neutral atoms. Every run is a single point at a structure that r²SCAN relaxed in our DFT code, in a cell that a learned potential had quenched. A defect's structure is a minimum from a search about one site. It needn't be the lowest there, nor its charge the stable one. The cell has one defect for about 100 O, and a uniform background cancels any charge. Its O are matched to the perfect film's by the least movement, which also names any vacant site, and a distance from the defect is from the nearest of that site and its H. r²SCAN and LAK are meta-GGAs, and HSE06 is a screened hybrid. A quadrupole coupling, as NMR sees it, is C_Q = eQV_zz/h, where V_zz is the largest principal value in size of the electric field gradient at the nucleus, with the atoms at rest and no spin. η is that tensor's asymmetry, from 0 to 1, and near 1 the sign of C_Q means little. Q is 2.85783 for ²H, −25.58 for ¹⁷O, 772 for ¹¹⁵In, 107 for ⁷¹Ga and 122 for ⁶⁷Zn, in mb (Pyykkö, Mol. Phys. 116, 1328, 2018), the last good to 8%. The cores are frozen, so their polarisation is left out. The atoms described are any H, any hydroxyl's O, the nearest metal to any H on metal and, where electrons are trapped, the nearby metal or pair of metals whose spheres gain most s electrons in r²SCAN. Beside an H, those must also match the metals that hold the electrons in our DFT code. If that leaves no O or no metal, the most changed one is added, which is that within 4 Å whose 1s level the defect moves most, up or down. In, Ga and Zn count as bonded to O within 2.65, 2.35 and 2.5 Å, and to H within 2.45, 2.2 and 2.25, and H to O within 1.3.", "film's_making": "The film is modelled by 6 cubic, periodic and stoichiometric cells of 150 atoms, with no surface and no hydrogen of their own. A learned potential cooled each from a melt, at 30 K/ps from 1,900 to 700 K, at no pressure. Most compositions were cooled more slowly, but those like this one then tend to crystallise. 2 more of this film's cells were dropped for beginning to crystallise. r²SCAN relaxed the cells to zero pressure, though a cube keeps a shear stress of about 1 GPa, and aged them: it put a vacancy (neutral, and +2) or a proton at each O, or a hydride beside each metal atom, relaxed, undid that and relaxed again, and kept any form that was over 0.04 eV lower with no O–O or metal–metal bond. A wider search can still find lower ones. A sputtered or ALD film isn't made so, and its structure may differ.", "known_errors": "Against PySCF's r²SCAN with all electrons in 11 small molecules, the gradients at In, Ga and Zn were on average 10 to 12% too small with the usual potentials, and 2 to 4% with semicore ones, which free the next s and p shells. With either they were about 4% too small at O, and 3% too large at H. In four cells of amorphous InGaZnO₄, semicore potentials raised In's by 10%, Ga's by 9% and Zn's by 4%. No value here is corrected for that. In five defects' cells with the usual potentials, a cutoff of 600 eV or four k-points moved an element's in r²SCAN by under 1% on average. No larger cell was tried, and no second code has repeated a film.", "lab_check": "Against seven measured couplings of Zn, Ga and O in crystalline oxides and hydroxides, r²SCAN's median miss was 20%, which misses our bar of 15%, LAK's 20% and HSE06's 18%. r²SCAN's were 20 to 26% too small at three Ga, 43% at the one Zn, and up to 17% too large at three O. With semicore potentials, which we tried afterwards, its median miss was 18%. We found none at In or H, or in a film.", "series": "Quadrupole couplings: added H atoms in amorphous In–Zn oxide (In:Zn = 1:5)", "cell": {"name": "cell 6, site 120", "atoms_with_no_defect": "In12 Zn60 O78", "side_Å": 12.22, "film's_density_g/cm³": 5.92}, "charge": "−1", "hydrogen_is": "H on metal", "atoms_within_4_Å_of_the_defect_or_described_below,_by_their_numbers_in_this_cell,_xyz_in_Å": "H 150: 0.00 0.00 0.00; Zn 48: -1.04 1.10 -0.80; Zn 53: 0.51 -1.66 0.04; Zn 42: 0.40 0.42 1.65; O 80: 0.61 2.00 -1.33; O 120: 1.41 -1.25 1.79; O 87: -1.19 -2.13 1.08; O 108: -1.63 0.02 -2.29; O 122: -1.37 0.68 2.40; O 89: 0.74 -2.16 -1.88; O 77: 0.89 2.34 1.88; O 105: -1.70 2.68 0.07; Zn 67: -2.83 -0.84 1.46; Zn 55: 1.42 3.09 0.06; O 90: 3.17 -1.17 -0.62; Zn 14: -0.28 -1.18 -3.24; O 144: -3.63 0.37 0.05; Zn 17: -3.22 -0.89 -1.60; Zn 58: 1.54 1.63 -2.96; Zn 38: 3.35 -0.96 1.37; In 7: -1.21 2.87 2.13; Zn 18: -1.56 -3.44 -0.29; Zn 40: 3.70 0.74 -0.95; Zn 50: 2.55 -1.55 -2.51", "about_this_form": ["This form came from a search for H on metal, which usually isn't the lowest at this charge: in r²SCAN a hydroxyl beside a metal–metal bond is often lower."], "nuclei": [{"nucleus": "²H of atom 150", "is": "an H on metal", "neighbours_(and_how_many_O_each_metal_has)": "Zn at 1.71 Å (3 O), Zn at 1.74 Å (3 O), Zn at 1.75 Å (3 O); nearest O at 2.47 and 2.60 Å", "C_Q_MHz": {"r²SCAN": -0.054, "LAK": -0.055, "HSE06": -0.056}, "η": {"r²SCAN": 0.82, "LAK": 0.82, "HSE06": 0.81}}, {"nucleus": "¹⁷O of atom 105", "is": "the most changed O within 4 Å", "neighbours_(and_how_many_O_each_metal_has)": "Zn at 1.92 Å (3 O), Zn at 1.94 Å (4 O), In at 2.13 Å (6 O)", "from_the_defect_Å": 3.17, "in_the_perfect_film": "Zn at 1.98 Å (4 O), Zn at 1.99 Å (5 O), Zn at 2.05 Å (4 O), In at 2.28 Å (6 O)", "moved_from_there_Å": 0.23, "in_the_perfect_film_in_r²SCAN": {"C_Q_MHz": 2.76, "η": 0.97}, "C_Q_MHz": {"r²SCAN": -1.9, "LAK": -1.83, "HSE06": -2.0}, "η": {"r²SCAN": 0.77, "LAK": 0.74, "HSE06": 0.76}}, {"nucleus": "⁶⁷Zn of atom 48", "is": "the nearest metal to an H on metal", "neighbours": "O at 1.92, 1.94 and 1.95 Å; H at 1.71 Å; nearest metal Zn at 2.92 Å", "from_the_defect_Å": 1.71, "in_the_perfect_film": "O at 1.95, 1.98, 2.00 and 2.11 Å; nearest metal Zn at 2.87 Å", "moved_from_there_Å": 0.53, "in_the_perfect_film_in_r²SCAN": {"C_Q_MHz": 35.9, "η": 0.26}, "C_Q_MHz": {"r²SCAN": 21.1, "LAK": 21.2, "HSE06": 21.3}, "η": {"r²SCAN": 0.9, "LAK": 0.9, "HSE06": 0.95}}], "other_atoms_within_4_Å": {"columns": "the atom (and its neighbours), its distance from the defect in Å, C_Q in MHz in the perfect film in r²SCAN, the same here in r²SCAN, LAK and HSE06, and η here in r²SCAN", "rows": ["Zn 53 (3 O and 1 H, was 4 O) 1.74 -15.8 -19.4 -19.6 -20.2 0.49", "Zn 42 (3 O and 1 H, was 4 O) 1.75 19.9 -19.2 -19.4 -20.0 0.94", "O 80 (Zn4) 2.47 -3.26 1.89 1.83 1.88 0.34", "O 120 (Zn4) 2.60 2.33 2.67 2.63 2.73 0.59", "O 87 (Zn4) 2.67 -2.07 -2.93 -2.84 -2.99 0.90", "O 108 (InZn3) 2.81 2.34 2.13 2.00 2.18 0.71", "O 122 (InZn3) 2.85 -1.59 -1.19 -1.07 -1.26 0.53", "O 89 (Zn4) 2.96 1.39 -1.84 -1.80 -1.90 0.91", "O 77 (InZn3) 3.13 2.08 1.70 1.61 1.80 0.55", "Zn 67 (5 O) 3.30 5.5 -7.9 -8.1 -8.4 0.95", "Zn 55 (4 O, was 3 O) 3.40 44.6 -12.5 -12.7 -13.0 0.90", "O 90 (Zn4) 3.43 -4.28 -4.51 -4.40 -4.62 0.60", "Zn 14 (5 O) 3.46 -15.7 -13.0 -13.4 -13.6 0.79", "O 144 (Zn4) 3.65 2.75 3.37 3.24 3.45 0.65", "Zn 17 (4 O, was 3 O) 3.71 50.9 26.2 26.8 26.4 0.21", "Zn 58 (4 O) 3.71 8.3 -15.9 -16.1 -16.5 0.30", "Zn 38 (5 O, was 4 O) 3.75 18.9 18.9 19.2 19.0 0.86", "In 7 (6 O) 3.77 -165 178 175 187 0.25", "Zn 18 (4 O) 3.79 25.5 21.9 22.4 22.3 0.46", "Zn 40 (4 O) 3.89 -19.6 -18.3 -18.7 -19.1 0.84", "Zn 50 (4 O) 3.90 19.8 13.8 14.1 14.0 0.55"]}, "run_times": ["r²SCAN ground state, with core levels and field gradients, in VASP, 2 runs (150 to 151 atoms): 516 to 555 s each on 16 vCPUs (AMD EPYC).", "LAK ground state, with core levels and field gradients, in VASP (151 atoms): 709 s on 16 vCPUs (AMD EPYC).", "HSE06 ground state, with core levels and field gradients, in VASP (151 atoms): 2,144 s on 16 vCPUs (AMD EPYC)."]}